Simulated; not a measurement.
{"formula": "AcCl3", "space_group": "P6_3/m", "property": "point defect", "of": {"defect": "Mg on Ac's site"}, "method": {"name": "r²SCAN+rVV10 supercell at one k-point, searched from several starting structures in PBEsol, corrected for its size, and set against HSE06's band edges", "program": "VASP 6.6.1, with our DFT code for the band edges and the permittivity, and pydefect 0.10.1 for the correction", "known_error": "Twenty-four acceptors' levels were 0.26 eV from measured ones on average, and mostly too deep, and localised holes were up to 0.8 eV too deep; formation energies were 0.5 eV off for Schottky and Frenkel pairs, nearly all in halides, and a like calculation of neutral oxygen vacancies was 0.8 eV off."}, "notes": ["Charges from +3 to −1 were calculated, in a supercell of 48 atoms whose images lie 11.9 Å apart. There, at one mean-value k-point, away from Γ, VASP relaxed 20 defect structures with PBEsol, and then, with r²SCAN+rVV10, the best at each charge that the defect held. A relaxation stops, often at its first step in the second functional, once it is predicted to gain under 4 meV more in the first or 8 meV in the second, and that gain is counted. One that runs out of steps may have up to 50 meV left. The size correction (after Kumagai and Oba) uses a static permittivity of 7.0 to 9.3 by axis.", "The remaining notes are on the crystal's structure and ground state.", "The gap of a halide in r²SCAN+rVV10 is typically 25 to 35% too narrow, by our tests."], "caution": "Some of these results are doubtful; see the notes after them.", "values": {"host_band_gap_eV": 6.37, "stable_charges": null, "transition_levels": [{"charges": "+3/+2", "above_valence_band_eV": null, "below_conduction_band_eV": null}, {"charges": "+2/+1", "above_valence_band_eV": null, "below_conduction_band_eV": null}, {"charges": "+1/0", "above_valence_band_eV": null, "below_conduction_band_eV": null}, {"charges": "0/-1", "above_valence_band_eV": 1.89, "below_conduction_band_eV": 4.48, "kind": "hole localised at the defect"}], "formation_energy_with_fermi_level_at_valence_band_top_eV": {"+3": 1.19, "+2": null, "+1": 1.76, "0": 2.46, "-1": 4.35}, "formation_energy_with_fermi_level_in_mid_gap_eV": 1.17, "growth_for_these_energies": {"favours_the_defect": "most", "chemical_potentials_from_elements_at_0_K_eV": {"Mg": -4.29, "Ac": -8.25}, "in_equilibrium_with": ["Cl₂ gas at 1000 K and 1 bar", "solid MgCl₂ from the Materials Project"]}, "unpaired_electrons": {"+3": 0, "+1": 0, "0": 1, "-1": 0}, "capture_of_a_carrier": {"charge_before": 0, "captures": "electron", "zero_phonon_line_eV": 4.48, "relaxation_energy_eV": 1.69, "mean_phonon_energy_meV": null, "huang_rhys_factor": null, "classical_barrier_to_nonradiative_capture_eV": null, "emission_peak_if_radiative_eV": 2.79, "emission_width_at_300_K_eV": 0.72}}, "structure": {"cell": {"a": 7.615, "c": 4.553}, "sites": [["Ac", "2c", "1/3", "2/3", 0.25], ["Cl", "6h", 0.3861, 0.0867, 0.25]], "relaxed_in": "r²SCAN+rVV10", "starting_structure": "a measured one from the Crystallography Open Database"}, "ground_state": {"method": "r²SCAN+rVV10", "program": "our DFT code", "energy_above_hull_meV_per_atom": 0, "magnetic_order": "none"}, "notes_on_the_results": {"notes": ["Aligned by the mean electrostatic potential, HSE06's valence-band top lies 0.57 eV below r²SCAN+rVV10's, and its conduction-band bottom 0.22 eV above r²SCAN+rVV10's, whose gap is 5.58 eV with the supercell's settings. These values leave out spin–orbit coupling, which narrows the ground state's gap by 0.05 eV. Unless it is said below, a deep level stays put while those edges move, so its depth changes by that edge's shift.", "The level (+2/+1) isn't settled: at a charge of +2, its electron might trap itself in so polar a crystal, and no distortion that would trap it was calculated. Whatever that state's energy, the charges +3 and +1 cross 0.29 eV above the valence-band top and 6.09 eV below the conduction-band bottom. The charge of +1 may not be stable at all, since the state at a charge of +2 may lie lower. The level (+1/0) isn't settled, since if the localised hole comes out too deep, it comes out too near the valence band. The crossing (+1/−1) doesn't depend on that, and lies 1.30 eV above the valence-band top. At the level (0/−1) the hole is localised on a pair of Cl that were 3.45 Å apart. Its energy is taken from the orbital that it empties, in the distorted cell with that orbital filled, since r²SCAN would spread it out, and moves with the valence-band top from r²SCAN to HSE06.", "At a charge of −1, it has 6 Cl at 2.53 to 2.76 Å, where Ac had 9 Cl at 3.02 to 3.04 Å (of which 3 Cl are now 3.88 to 3.91 Å away), and lies 0.8 Å off the site. At a charge of +1, it has 6 Cl at 2.38 to 2.66 Å, where Ac had 9 Cl at 3.02 to 3.04 Å (of which 3 Cl are now 3.43 to 4.16 Å away), and lies 1.0 Å off the site, and one Cl atom has moved 1.9 Å towards the defect's site, and two Cl have formed a bond of 2.21 Å. At a charge of +3, it has 5 Cl at 2.43 to 2.51 Å, where Ac had 9 Cl at 3.02 to 3.04 Å (of which 5 Cl are now 3.73 to 5.60 Å away), and lies 2.2 Å off the site, and 2 Cl atoms have moved 2.5 to 2.6 Å off their sites, and two Cl have formed a bond of 2.09 Å. At a charge of 0 the defect has the localised hole. It is shared by two Cl, which close from 3.45 to 2.73 Å and hold 49% and 46% of its orbital.", "At a charge of 0 the defect can capture an electron from the conduction-band bottom, which frees 4.48 eV. The atoms then rearrange, by 15.1 amu^½ Å in mass-weighted distance, and give 1.69 eV to phonons, so the emission peaks at 2.79 eV. Of that relaxation, 0.35 eV is the correction for the cell's size, mostly for the ions' polarisation beyond it. The motion and its forces are only those within the cell. An atom moves by 1.5 Å or more, so that distance is too long if a like site lies nearer. By the forces that set off that motion, the phonons' mean energy is 25 meV, and so the Huang–Rhys factor is 67. That makes the band 0.49 eV wide at half its height in the cold, and 0.72 eV at 300 K. The two states' parabolas cross 1.1 eV up, which is the classical barrier to capture without light. Any error in HSE06's gap passes into these energies. One pair of parabolas doesn't describe so long a move, so the phonons' energy, the Huang–Rhys factor and the barrier can't be trusted. In our tests in GaN, this method's emission peaks were 0.15 to 0.9 eV too low.", "These further numbers aren't settled. A state at a charge of +2 isn't counted, since this method can't put a further, loosely held hole on the same footing as the trapped first one. If it is counted, then by r²SCAN+rVV10's own states, at +3, +2, +1, 0 and −1, without the trapped one, (+3/+2) lies 0.07 eV inside the valence band, and (+2/+1) lies 0.64 eV above the valence-band top.", "There is only a bound on the energy at a charge of +2, so the levels on either side aren't settled. By this method a hole also traps itself in the perfect crystal, by 0.78 eV, so no more than the rest of its depth binds it to the defect.", "These numbers aren't settled, and are only for information. The charges that came out stable are +3, +1, 0 and −1. With the Fermi level at the valence-band top, the formation energy came out at 7.31 eV or less at a charge of +2. A bound isn't a run's energy, but that of the next charge with a weakly bound carrier added. Counted from the valence-band top, the runs put the level (+3/+1) at 0.28 eV and the level (+1/0) at 0.70 eV.", "Cl₂ is taken as no richer than at 1000 K and 1 bar, and all else is at 0 K. With the Fermi level less than 2.02 eV below the conduction-band bottom its energy is below zero, so it would form until it had pushed the Fermi level back.", "The charge 0 may not be stable, since its hole moves with a band edge that may lie far beyond HSE06's. At a charge of +3 it has moved so far that it is really an interstitial beside a vacancy. This Mg has no valence electron left to give once the defect's charge is −1, so at +1 and +3 the further holes are on the host's atoms. Only the nearest neighbours are listed, so longer bonds may be left out. HSE06 often makes so wide a gap too narrow, by a few tenths of an eV or, in the widest, by over 2 eV, so levels may lie further from one edge or both than is given, and one just inside the true gap may be missed. The edges' error also passes into the formation energies of charged states, and of those with a shallow or localised carrier.", "The remaining notes are on the crystal's structure and ground state.", "Learned potentials relaxed some other structures of this formula and put them higher, and DFT didn't calculate them, so one may still be lower."]}, "run_times": {"this_property": ["Our DFT code, r²SCAN single point, 2 runs (8 atoms): 4 s (45 k-points) and 9 s (200 k-points) on 4 vCPUs (AMD EPYC).", "Our DFT code, r²SCAN single point with band energies, 3 runs (8 atoms): from 4 s (45 k-points, bands at 11 k-points) to 10 s (112 k-points, bands at 4 k-points) on 4 vCPUs (AMD EPYC), summing to 23 s.", "Our DFT code, HSE06 single point with band energies (8 atoms, 36 k-points, bands at 1 k-point): 40 s on 16 vCPUs (AMD EPYC).", "Our DFT code, r²SCAN DFPT Γ-point phonons, permittivity and Born charges with their ground state (8 atoms, 45 k-points, 96-point k-mesh for the field's response in a reduced basis, 640-point k-mesh for the sum of the electric susceptibility): 2.0 min on 16 vCPUs (AMD EPYC).", "pydefect, finite-size charge corrections, 36 runs: 2 to 3 s each on 4 vCPUs (Intel Xeon), summing to 75 s.", "Its runs, timed or not, include those on the perfect crystal, and any on an element, but not those behind its hull of competing phases."]}}